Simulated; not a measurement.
{"formula": "LaAuGe", "space_group": "P6_3mc", "property": "Seebeck coefficient against doping and temperature", "of": {"carriers": "electrons"}, "method": {"name": "Boltzmann equation at a constant relaxation time, on HSE06's bands with spin–orbit coupling, as our own script fitted them to its levels and r²SCAN's", "program": "The DFT code and BoltzTraP2 26.3.1", "known_error": "In our tests on five undoped semimetals at 300 K, it had the wrong sign in two, and missed the measured coefficients by 8 to 79 μV/K, while it gave another, Fe₂VAl, a false gap of about 1 eV. In later tests with the DFT code on ScAs and WSi₂, whose bands overlap by over 1 eV, it had the right signs, and missed their small coefficients by up to 7 μV/K. Our only test on a doped crystal whose bands overlap by over 0.1 eV in r²SCAN was Cu₃SbSe₄, which is really a semiconductor, and there it missed measured coefficients by up to 370 μV/K."}, "notes": ["BoltzTraP2 interpolated the bands from 714 k-points that symmetry leaves distinct, and misses further points near the edges by about 5 meV.", "Each mass is that of one parabolic band with as many electrons and the same conductivity or Seebeck coefficient. Those are of the electrons alone, and count the undoped crystal's own among them.", "The values without an axis are for grains of all orientations side by side.", "While one sign of carrier conducts, the coefficient depends on how the relaxation time changes with energy, and not on its length. The second set of values has scattering in proportion to the density of states, which in doped crystals missed measurements by more, nearly always falling short, and sometimes had the wrong sign. Among undoped semimetals it had the measured sign in CoSi, NbP, NbAs, TaAs and ScAs, but on r²SCAN's bands not in Fe₂VAl.", "Doping only moves the Fermi level in the static crystal's bands, which is crude at 10²¹ per cm³. Phonon drag and polarons are left out, and whether the crystal can be so doped or so heated isn't calculated."], "caution": "Some of these results are doubtful; see the notes after them.", "values": {"seebeck_coefficient_microvolt_per_K": null}, "structure": {"cell": {"a": 4.484, "c": 8.246}, "sites": [["La", "2a", 0, 0, 0], ["Au", "2b", "1/3", "2/3", 0.2392], ["Ge", "2b", "1/3", "2/3", 0.7705]], "relaxed_in": "r²SCAN", "starting_structure": "a measured one from the Crystallography Open Database"}, "ground_state": {"method": "r²SCAN", "program": "dft", "energy_above_hull_meV_per_atom": 0, "magnetic_order": "none"}, "notes_on_the_results": {"notes": ["The fit to HSE06's levels misses by more than our check allows. So the figures are only a guide, and aren't counted as this crystal's values.", "The bands are r²SCAN's, corrected by a fit to HSE06's own levels at 80 k-points. Near the edges the fit misses a point that is left out of it by about 98 meV, on average.", "The bands have an overlap of 0.58 eV, against an overlap of 0.45 eV in r²SCAN with spin–orbit coupling. A narrow gap or an overlap can change much with the method, and these results with it. HSE06 was made self-consistent on a thin k-mesh, which can widen a narrow gap by about 0.05 eV. HSE06 places f bands only roughly, so these results would be unreliable if the narrow f bands of La lay near a band edge, which this calculation doesn't tell.", "Within 0.3 eV of their bottom, the conduction bands have minima at M (3 valleys). Near the valence band's top the fit misses one of HSE06's own levels by 154 meV. Valleys with a barrier of under 15 meV between them count as one.", "If the real crystal has a gap, even HSE06 may leave it too narrow or closed, since the structure was relaxed without one, which can move the bonds that set it.", "The undoped crystal's own electrons and holes change the coefficient by 10 μV/K or more up to 10²¹ per cm³ at 300 K, up to 10²¹ at 600 K and up to 10²¹ at 900 K, and the second set's often at heavier doping and lower temperature too. Those values hang on the overlap, and on giving electrons and holes the same relaxation time.", "The undoped values hang on the overlap, and the coefficient above all on the assumption that electrons and holes have the same relaxation time. At 300, 600 and 900 K the two sets disagree even in its sign, so the bands alone don't settle it.", "The highest power factor is sought among the dopings of 10¹⁷ to 10²¹ per cm³ that give the coefficient the carriers' own sign, and leave the Fermi level within 0.5 eV of the overlap. At 300, 600 and 900 K it is still rising at one of those limits. At 300, 600 and 900 K its coefficient is under 100 μV/K in size, so the carriers' own conduction of heat would leave a poor thermoelectric."]}, "run_times": {"this_property": ["r²SCAN+SOC single point with band energies, 11 runs (6 atoms, 405 k-points): from 15 s (bands at 36 k-points) to 54 s (bands at 119 k-points) on 16 vCPUs (AMD EPYC), summing to 5.4 min.", "Gaussian-process model of a hybrid's correction to the bands, 5 runs: 3 to 5 s each on 4 vCPUs, summing to 20 s.", "HSE06+SOC single point with band energies, 4 runs (6 atoms, 32 k-points, light settings): from 5.8 min (bands at 17 k-points) to 7.1 min (bands at 21 k-points) on 16 vCPUs (AMD EPYC), summing to 26 min.", "BoltzTraP2, band interpolation and Boltzmann transport (6 atoms, 18 bands, 714 irreducible k-points): 43 s on 4 vCPUs (Intel Xeon).", "BoltzTraP2, band interpolation and search for valleys (6 atoms, 18 bands, 714 irreducible k-points): 32 s on 4 vCPUs (Intel Xeon).", "Together these used 8.5 vCPU-hours."]}}